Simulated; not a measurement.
{"material": "amorphous SiO₂/largely crystalline HfO₂ with an oxide layer of 75% Dy and 25% Ta", "family": "dipole layers between amorphous silica and largely crystalline hafnia", "design": {"dopant": "Dy", "codopant": "Ta", "share": 25}, "added_cations_1e14_per_cm2": {"Dy": 5.44, "Ta": 1.81}, "method": "Learned potentials made this structure. NEP89 quenched the two films, and PET-MAD relaxed them, and then, with every mass set to 25 u, melted the middle of the stack at 5000 K, held it at 3200 K for 4.5 ps, cooled it to 1400 K in 9 ps and then to 100 K, and relaxed it. r²SCAN in our DFT code at 500 eV (PAW, Γ point, dipole correction) then relaxed it for up to 12 steps, towards 0.12 eV/Å. Atoms tagged 0 stayed where the potentials put them, and those tagged 2 moved as one body. The undoped stacks' and crystalline oxides' values were calculated beforehand in our DFT code, with the same PAW files. A threshold shift is the vacuum step of a blank, which is the same stack with a layer of HfO₂, less this stack's. The learned potential is poor for open 4f shells, so it melted Y in place of Dy, and only the DFT relaxation tells the two apart. There Dy is trivalent, with its 4f electrons held in the core, so their levels are left out of the gap.", "check_against_measurements": "This method missed its check: for six elements, differences between mean shifts were 0.32 V off, where 0.25 was allowed and predicting no change gives 0.44. That supports a large change's direction, and not its size. The other quantities are unchecked. Measured with Dy alone, in other stacks: about −0.25 V from a 1 nm cap, of which an unknown share reached the interface (Van Elshocht et al., Journal of Vacuum Science and Technology B 27, 209, 2009).", "limits": "There is no silicon channel, gate metal or fixed charge, and the layer was put at the interface by hand. The potentials have no explicit long-range electrostatics. PET-MAD's energies favour large dipoles more than r²SCAN's do, so it probably exaggerates differences between layers. The slab's free faces can set its gap. The melt's height is fixed by an assumed volume for each oxide, which the added thickness mostly repeats.", "note": "This is one small glass. Its step scatters from glass to glass by 0.6 to 1.2 V, depending on the layer, so only the mean of many is a prediction. A state's shares are as our DFT code divides it among the atoms, and another division would give other shares.", "caution": "Some of these results are doubtful; see the notes after them.", "zero_of_the_shifts": "The blank only adds HfO₂ to HfO₂, which should shift nothing, yet its vacuum step lies 0.26 ± 0.05 V from that of the stack with no layer, for an unknown cause. So the zero of these shifts is unsure by about that much, and those from the blank were mostly more negative than the measured ones.", "threshold_shift_of_all_cells_V": {"mean": -0.302, "standard_error": 0.072, "cells": 127, "mean_from_the_stack_with_no_layer": -0.039}, "r2SCAN": {"vacuum_step_hafnia_less_silica_eV": -0.58, "slab_gap_eV": 3.954, "highest_filled_state_shares": {"O": 0.96, "Si": 0.0, "Hf": 0.04, "Dy": 0.0, "Ta": 0.0}, "lowest_empty_state_shares": {"O": 0.39, "Si": 0.0, "Hf": 0.11, "Dy": 0.03, "Ta": 0.46}, "threshold_shift_V": -1.064, "largest_force_left_eV_per_angstrom": 0.108, "dopants": {"Dy": {"effective_coordination_number": 5.12, "oxygen_bond_angstrom": 2.244, "share_of_its_oxygens_on_Si": 0.4, "share_of_its_oxygens_on_Hf": 0.6}, "Ta": {"effective_coordination_number": 5.22, "oxygen_bond_angstrom": 1.943, "share_of_its_oxygens_on_Si": 0.09, "share_of_its_oxygens_on_Hf": 0.82}}, "Si_O_Si_bridges": 42, "oxygens_on_one_Si": 12, "O_O_bonds": 0}, "structure_from_the_learned_potentials": {"cell_angstrom": [10.5, 10.5, 29.0], "elements": "O O O O O O Si Si Si O O O Si O Si Si Si Si O O O O O Si O O O Si O O Si O O O Si O O O Si O O Si O O O O O Si Si O Si O O O O O Si O O Si O Si O Si Si Si O O Si O O O O Hf Hf O Hf Hf O O Hf O O O Hf O O O O O O O Hf O Hf O O O O O Hf Hf O O O Hf Hf Hf O Hf O Hf O O O Hf O Hf O O O O O Hf O O O O O Hf O O Hf O Hf O O O Hf O O Hf Hf O Dy O Ta O O O Dy Dy Dy Dy O O Ta Dy O O O O O O O O", "tags": "1100110000001101000110000111010110110110110000010000101110000101010101111222211212222121212221212122212221121111211212122121111222121111111122121111111111111111111111", "positions_angstrom": [[0.025, 5.237, 12.377], [3.553, 5.806, 10.942], [2.245, 6.961, 5.861], [9.739, 0.756, 5.075], [1.409, 1.253, 10.921], [5.87, 0.034, 10.548], [4.377, 3.445, 6.643], [8.325, 4.834, 6.423], [2.793, 5.748, 6.79], [3.972, 4.904, 6.01], [1.731, 2.239, 8.713], [9.006, 8.667, 5.402], [5.929, 6.153, 14.856], [1.942, 3.405, 15.789], [6.05, 4.673, 8.651], [6.058, 0.711, 12.008], [5.438, 9.182, 6.479], [8.047, 7.608, 6.2], [8.058, 1.578, 6.846], [3.853, 9.506, 13.844], [4.071, 8.087, 10.225], [2.16, 9.079, 7.612], [0.265, 2.458, 6.651], [9.608, 6.411, 8.434], [4.755, 3.789, 8.203], [6.88, 3.732, 9.67], [2.79, 9.902, 11.697], [3.315, 0.262, 12.991], [3.973, 8.956, 5.804], [8.224, 4.278, 11.733], [6.451, 1.424, 6.723], [8.174, 1.81, 16.677], [2.762, 3.414, 10.903], [10.213, 9.863, 7.282], [9.699, 4.769, 11.116], [0.068, 3.551, 10.39], [1.187, 9.284, 5.204], [5.61, 6.06, 9.315], [0.595, 1.029, 14.246], [9.506, 5.06, 7.536], [9.448, 5.936, 9.978], [3.728, 4.377, 11.777], [5.422, 9.258, 8.122], [1.712, 4.614, 7.262], [3.032, 2.526, 6.529], [6.487, 8.022, 6.073], [5.645, 2.652, 6.011], [4.108, 6.66, 9.549], [9.346, 2.083, 5.985], [3.34, 6.514, 8.102], [2.411, 8.58, 6.076], [6.914, 4.845, 7.27], [6.959, 2.08, 11.93], [8.411, 7.38, 7.808], [0.987, 9.554, 9.707], [4.573, 1.202, 12.566], [1.45, 2.716, 10.25], [0.404, 7.352, 8.205], [8.251, 6.157, 5.486], [1.647, 2.975, 7.284], [6.047, 0.08, 5.92], [2.206, 10.481, 10.274], [5.942, 1.275, 8.256], [6.828, 3.577, 11.27], [10.173, 9.781, 5.661], [5.147, 0.068, 9.08], [8.738, 3.546, 5.502], [3.539, 0.302, 9.375], [0.667, 8.96, 8.226], [3.221, 4.407, 13.327], [1.445, 7.694, 12.588], [2.216, 1.14, 13.809], [3.7, 4.009, 18.044], [2.082, 4.452, 22.393], [9.079, 4.446, 22.399], [0.33, 0.31, 22.101], [0.335, 7.035, 23.494], [1.072, 7.594, 16.862], [5.491, 9.594, 20.272], [7.333, 5.561, 22.114], [7.226, 9.144, 14.684], [7.333, 0.312, 22.108], [5.584, 5.892, 23.925], [0.314, 3.032, 21.91], [3.831, 1.782, 23.494], [0.103, 10.166, 13.509], [2.08, 0.642, 23.911], [5.398, 1.743, 18.721], [5.579, 3.08, 23.878], [9.354, 4.233, 20.17], [2.09, 8.335, 23.857], [3.849, 8.284, 21.906], [0.326, 1.784, 23.493], [10.249, 2.337, 13.858], [3.84, 7.038, 23.494], [0.406, 6.612, 14.954], [9.086, 8.333, 23.871], [3.595, 6.428, 19.4], [2.086, 5.896, 23.917], [2.074, 3.082, 23.86], [5.585, 9.697, 22.39], [0.431, 2.944, 19.839], [9.082, 0.637, 23.919], [3.834, 0.312, 22.099], [5.59, 8.334, 23.869], [7.293, 8.775, 19.687], [1.694, 2.067, 17.199], [5.585, 4.446, 22.402], [8.716, 9.897, 15.584], [6.308, 1.142, 17.083], [2.065, 4.273, 20.3], [9.363, 0.222, 17.316], [5.576, 0.637, 23.917], [9.142, 9.693, 20.293], [5.398, 4.313, 20.174], [7.329, 1.784, 23.501], [3.435, 1.296, 16.602], [9.081, 9.696, 22.392], [6.769, 10.211, 13.049], [9.088, 5.89, 23.923], [3.839, 3.033, 21.913], [2.078, 9.221, 20.25], [3.837, 5.559, 22.109], [3.908, 8.407, 19.62], [2.307, 6.038, 16.843], [8.82, 7.256, 19.641], [9.645, 6.909, 17.041], [9.072, 3.08, 23.877], [7.327, 3.03, 21.916], [2.083, 9.701, 22.386], [0.631, 4.174, 18.184], [0.331, 5.558, 22.108], [9.316, 5.595, 18.662], [0.182, 9.219, 17.919], [0.19, 8.492, 19.835], [7.583, 10.167, 18.177], [0.879, 6.732, 18.959], [9.506, 4.414, 15.347], [4.137, 2.814, 19.758], [7.723, 5.193, 17.632], [0.329, 8.283, 21.908], [7.337, 7.037, 23.5], [8.779, 6.236, 15.381], [7.339, 8.282, 21.911], [0.868, 4.431, 14.155], [5.013, 5.442, 15.994], [0.324, 8.284, 13.856], [2.279, 1.999, 19.213], [3.07, 8.609, 17.768], [5.907, 7.567, 18.862], [8.056, 2.978, 14.781], [3.637, 7.761, 12.326], [3.59, 9.736, 16.023], [4.062, 3.527, 15.409], [5.347, 4.078, 11.762], [10.4, 1.594, 18.421], [2.311, 5.312, 18.58], [5.668, 5.498, 18.313], [5.165, 6.902, 13.671], [5.94, 2.451, 15.566], [8.891, 7.799, 13.919], [6.892, 7.311, 15.593], [0.56, 0.885, 15.915], [1.539, 8.82, 15.317], [5.822, 9.994, 15.953], [7.132, 5.088, 14.477]]}, "structure_after_r2SCAN": {"cell_angstrom": [10.5, 10.5, 29.0], "elements": "O O O O O O Si Si Si O O O Si O Si Si Si Si O O O O O Si O O O Si O O Si O O O Si O O O Si O O Si O O O O O Si Si O Si O O O O O Si O O Si O Si O Si Si Si O O Si O O O O Hf Hf O Hf Hf O O Hf O O O Hf O O O O O O O Hf O Hf O O O O O Hf Hf O O O Hf Hf Hf O Hf O Hf O O O Hf O Hf O O O O O Hf O O O O O Hf O O Hf O Hf O O O Hf O O Hf Hf O Dy O Ta O O O Dy Dy Dy Dy O O Ta Dy O O O O O O O O", "tags": "1100110000001101000110000111010110110110110000010000101110000101010101111222211212222121212221212122212221121111211212122121111222121111111122121111111111111111111111", "positions_angstrom": [[0.056, 5.325, 12.344], [3.595, 5.803, 10.896], [2.245, 6.961, 5.861], [9.739, 0.756, 5.075], [1.43, 1.275, 10.923], [5.908, -0.01, 10.507], [4.377, 3.445, 6.643], [8.325, 4.834, 6.423], [2.793, 5.748, 6.79], [3.972, 4.904, 6.01], [1.731, 2.239, 8.713], [9.006, 8.667, 5.402], [6.067, 6.196, 14.707], [2.089, 3.514, 15.682], [6.05, 4.673, 8.651], [6.156, 0.716, 11.931], [5.438, 9.182, 6.479], [8.047, 7.608, 6.2], [8.058, 1.578, 6.846], [4.045, 9.534, 13.723], [4.093, 8.1, 10.188], [2.16, 9.079, 7.612], [0.265, 2.458, 6.651], [9.608, 6.411, 8.434], [4.755, 3.789, 8.203], [6.939, 3.751, 9.626], [2.858, 9.932, 11.645], [3.452, 0.286, 12.901], [3.973, 8.956, 5.804], [8.284, 4.27, 11.715], [6.451, 1.424, 6.723], [8.382, 1.923, 16.521], [2.83, 3.406, 10.866], [10.213, 9.863, 7.282], [9.743, 4.801, 11.109], [0.129, 3.6, 10.383], [1.187, 9.284, 5.204], [5.631, 6.075, 9.287], [0.741, 1.112, 14.129], [9.506, 5.06, 7.536], [9.441, 5.951, 9.97], [3.8, 4.383, 11.725], [5.422, 9.258, 8.122], [1.712, 4.614, 7.262], [3.032, 2.526, 6.529], [6.487, 8.022, 6.073], [5.645, 2.652, 6.011], [4.13, 6.669, 9.528], [9.346, 2.083, 5.985], [3.34, 6.514, 8.102], [2.411, 8.58, 6.076], [6.914, 4.845, 7.27], [7.057, 2.07, 11.801], [8.411, 7.38, 7.808], [0.992, 9.587, 9.691], [4.685, 1.247, 12.471], [1.487, 2.734, 10.25], [0.404, 7.352, 8.205], [8.251, 6.157, 5.486], [1.647, 2.975, 7.284], [6.047, 0.08, 5.92], [2.218, 10.508, 10.253], [5.942, 1.275, 8.256], [6.897, 3.581, 11.221], [10.173, 9.781, 5.661], [5.149, 0.066, 9.071], [8.738, 3.546, 5.502], [3.546, 0.334, 9.341], [0.667, 8.96, 8.226], [3.31, 4.442, 13.266], [1.486, 7.756, 12.427], [2.376, 1.159, 13.746], [3.904, 4.137, 17.86], [2.302, 4.596, 22.211], [9.299, 4.59, 22.217], [0.55, 0.454, 21.919], [0.555, 7.179, 23.312], [1.265, 7.726, 16.686], [5.703, 9.727, 20.092], [7.553, 5.705, 21.932], [7.375, 9.22, 14.606], [7.553, 0.456, 21.926], [5.804, 6.036, 23.743], [0.534, 3.176, 21.728], [4.051, 1.926, 23.312], [0.194, 10.272, 13.393], [2.3, 0.786, 23.729], [5.584, 1.893, 18.538], [5.799, 3.224, 23.696], [9.553, 4.382, 20.006], [2.31, 8.479, 23.675], [4.069, 8.428, 21.724], [0.546, 1.928, 23.311], [10.446, 2.454, 13.741], [4.06, 7.182, 23.311], [0.527, 6.724, 14.83], [9.306, 8.477, 23.689], [3.798, 6.564, 19.191], [2.306, 6.04, 23.735], [2.294, 3.226, 23.678], [5.805, 9.841, 22.207], [0.624, 3.09, 19.679], [9.302, 0.781, 23.737], [4.054, 0.456, 21.917], [5.81, 8.478, 23.687], [7.501, 8.89, 19.538], [1.84, 2.179, 17.065], [5.805, 4.59, 22.22], [8.867, 9.971, 15.496], [6.518, 1.245, 16.938], [2.284, 4.41, 20.115], [9.544, 0.334, 17.209], [5.796, 0.781, 23.735], [9.363, 9.829, 20.103], [5.61, 4.454, 19.976], [7.549, 1.928, 23.319], [3.602, 1.459, 16.45], [9.301, 9.84, 22.21], [6.898, 10.248, 12.963], [9.308, 6.034, 23.741], [4.059, 3.177, 21.73], [2.299, 9.354, 20.073], [4.057, 5.703, 21.927], [4.125, 8.536, 19.449], [2.485, 6.156, 16.645], [9.036, 7.38, 19.501], [9.838, 7.077, 16.91], [9.292, 3.224, 23.695], [7.547, 3.174, 21.734], [2.303, 9.845, 22.204], [0.821, 4.31, 18.021], [0.551, 5.702, 21.926], [9.536, 5.741, 18.507], [0.406, 9.355, 17.754], [0.41, 8.625, 19.661], [7.759, 10.292, 18.035], [1.078, 6.853, 18.792], [9.659, 4.509, 15.279], [4.336, 2.968, 19.586], [7.953, 5.396, 17.4], [0.549, 8.427, 21.726], [7.557, 7.181, 23.318], [8.894, 6.309, 15.332], [7.559, 8.426, 21.729], [1.014, 4.567, 14.098], [5.194, 5.474, 15.87], [0.401, 8.377, 13.715], [2.468, 2.148, 19.048], [3.273, 8.736, 17.59], [6.12, 7.684, 18.707], [8.24, 3.072, 14.632], [3.682, 7.782, 12.28], [3.736, 9.908, 15.874], [4.224, 3.571, 15.322], [5.415, 4.076, 11.703], [10.571, 1.724, 18.294], [2.515, 5.439, 18.386], [5.871, 5.634, 18.123], [5.242, 6.859, 13.515], [6.139, 2.519, 15.396], [8.986, 7.884, 13.825], [6.975, 7.388, 15.45], [0.714, 0.978, 15.792], [1.695, 8.922, 15.123], [5.966, 10.098, 15.853], [7.293, 5.16, 14.344]]}, "notes_on_the_results": {"known_limit": "Where our DFT code holds a lanthanide's 4f shell in the core, it uses pslibrary's PAW files with an added f projector. That projector was set by agreement with VASP, so a repeat in VASP isn't wholly independent. "}, "run_times": ["melt and quench of 2 cells with the learned potential PET-MAD, 64 runs (166 atoms): 2,088 to 6,981 s each on 4 vCPUs (AMD EPYC, Intel Xeon).", "r²SCAN relaxation in our DFT code, 127 runs (166 atoms): 126 to 1,321 s each on 16 vCPUs (AMD EPYC, Intel Xeon).", "HSE06 single point in our DFT code, 4 runs (166 atoms): 553 to 970 s each on 16 vCPUs (AMD EPYC, Intel Xeon)."]}